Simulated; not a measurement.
{"series": "Capture at the levels of Ba_Hf–Sc_Hf in monoclinic HfO₂", "what_changes": "the charge", "about": "These values are gathered from the members' own records, and the series may have further members that aren't given here. A pair of members is compared in the methods that have both. The methods disagree on it if two put it in opposite orders, each by more than any stated margin, and it's otherwise too close to tell if one is within that margin. Signs are counted likewise. A percentage is null where the mean size is within the margin. Agreement between methods doesn't show that they're right.", "quantities": [{"quantity": "the level above the valence band, in eV", "methods_and_checks": ["DFT, in supercells of 120 to 224 sites, with the screened hybrid HSE06, r²SCAN with 1/ε∞ of exact exchange (DD-r²SCAN), the middle-range hybrid HISS and plain r²SCAN. Each has its own band edges and its own curves, along the line between the two charges' minima. A small v is a vacancy. HSE06's levels passed their lab check, missing 55 measured ones, mostly in Si, Ge and GaN, by 0.13 eV on average (10% of the gap), while HISS's and r²SCAN's failed it. HSE06's differences within a host missed by 0.14 eV, nearly their own mean size, its only three in oxides were about 0.4 eV too shallow, and no gate oxide or silicon nitride was checked."], "members": [{"member": "(0/-1)", "note": "Its own record has further notes. The search for starts, in HSE06 or r²SCAN, met a state well under its own lowest Ba_Hf–Sc_Hf(0), at this charge or another, in which the host had rearranged further or another defect had formed. That state wasn't taken as a start.", "HSE06": 0.85, "DD-r²SCAN": 1.32, "HISS": 1.33, "r²SCAN": 0.26}, {"member": "(-1/-2)", "note": "-2 is never the stable charge. Its own record has further notes.", "HSE06": 2.14, "DD-r²SCAN": 2.45, "HISS": 2.76, "r²SCAN": 1.19}, {"member": "(-2/-3)", "note": "-2 is never the stable charge. Its own record has further notes.", "HSE06": 2.12, "DD-r²SCAN": 2.59, "HISS": 2.61, "r²SCAN": 1.44}], "agreement": {"margin": 0.03, "all methods": {"on_each_member's_sign": {"disagree": 0}}, "DD-r²SCAN against HSE06": {"on_each_member's_sign": {"disagree": 0}, "on_each_pair's_order": {"disagree": 0}, "mean_difference": 0.417, "mean_absolute_difference_as_percent_of_the_mean_size": 24.5, "mean_absolute_difference_in_changes_between_members_as_percent_of_their_mean_size": 12.4}, "HISS against HSE06": {"on_each_member's_sign": {"disagree": 0}, "on_each_pair's_order": {"disagree": 0}, "mean_absolute_difference_as_percent_of_the_mean_size": 31.1, "mean_absolute_difference_in_changes_between_members_as_percent_of_their_mean_size": 10.9}, "r²SCAN against HSE06": {"on_each_member's_sign": {"disagree": 0}, "on_each_pair's_order": {"disagree": 0}, "mean_difference": -0.74, "mean_absolute_difference_as_percent_of_the_mean_size": 43.4, "mean_absolute_difference_in_changes_between_members_as_percent_of_their_mean_size": 27.9}}}, {"quantity": "the mean of the two charges' relaxation energies, in eV", "methods_and_checks": ["DFT, in supercells of 120 to 224 sites, with the screened hybrid HSE06, r²SCAN with 1/ε∞ of exact exchange (DD-r²SCAN), the middle-range hybrid HISS and plain r²SCAN. Each has its own band edges and its own curves, along the line between the two charges' minima. A small v is a vacancy. These missed their lab check: 20 in HSE06, mostly in GaN, were too large by 0.17 eV on average (53% of their mean), as an offset and not a factor, though changes within a host were good to 28%."], "members": [{"member": "(0/-1)", "note": "Its own record has further notes. HSE06's, DD-r²SCAN's and r²SCAN's rest on an extended curve.", "HSE06": 1.24, "DD-r²SCAN": 1.33, "HISS": 1.4}, {"member": "(-1/-2)", "note": "-2 is never the stable charge. Its own record has further notes. HSE06's, HISS's and r²SCAN's rest on an extended curve.", "HSE06": 3.17, "DD-r²SCAN": 3.29, "HISS": 3.66, "r²SCAN": 2.54}, {"member": "(-2/-3)", "note": "-2 is never the stable charge. Its own record has further notes.", "HSE06": 1.41, "DD-r²SCAN": 1.48, "HISS": 1.55, "r²SCAN": 1.19}]}, {"quantity": "the classical barrier to capturing an electron, in eV, where the level is in the gap and the curves give one under 2.5", "methods_and_checks": ["DFT, in supercells of 120 to 224 sites, with the screened hybrid HSE06, r²SCAN with 1/ε∞ of exact exchange (DD-r²SCAN), the middle-range hybrid HISS and plain r²SCAN. Each has its own band edges and its own curves, along the line between the two charges' minima. A small v is a vacancy. These missed their lab check: half of 16 in HSE06 were 0.12 to 2.3 eV where the measured activation energy is under 0.09, so a high one doesn't show that the real capture is slow."], "members": [{"member": "(0/-1)", "note": "Its own record has further notes."}, {"member": "(-1/-2)", "note": "-2 is never the stable charge. Its own record has further notes. HSE06's, HISS's and r²SCAN's rest on an extended curve.", "HSE06": 0.01, "DD-r²SCAN": 0.0, "HISS": 0.02, "r²SCAN": 0.0}, {"member": "(-2/-3)", "note": "-2 is never the stable charge. Its own record has further notes."}]}, {"quantity": "the classical barrier to capturing a hole, in eV, where the level is in the gap and the curves give one under 2.5", "methods_and_checks": ["DFT, in supercells of 120 to 224 sites, with the screened hybrid HSE06, r²SCAN with 1/ε∞ of exact exchange (DD-r²SCAN), the middle-range hybrid HISS and plain r²SCAN. Each has its own band edges and its own curves, along the line between the two charges' minima. A small v is a vacancy. These missed their lab check: half of 16 in HSE06 were 0.12 to 2.3 eV where the measured activation energy is under 0.09, so a high one doesn't show that the real capture is slow."], "members": [{"member": "(0/-1)", "note": "Its own record has further notes. HSE06's, DD-r²SCAN's and r²SCAN's rest on an extended curve.", "HSE06": 0.01, "DD-r²SCAN": 0.0, "HISS": 0.0, "r²SCAN": 0.08}, {"member": "(-1/-2)", "note": "-2 is never the stable charge. Its own record has further notes.", "HSE06": 0.02, "DD-r²SCAN": 0.0, "HISS": 0.01, "r²SCAN": 0.06}, {"member": "(-2/-3)", "note": "-2 is never the stable charge. Its own record has further notes. HSE06's, DD-r²SCAN's, HISS's and r²SCAN's rest on an extended curve."}]}]}